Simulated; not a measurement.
{"formula": "YGe2", "space_group": "Cmmm", "property": "relaxed structure and formation energy", "method": {"name": "r²SCAN", "program": "dft", "known_error": "On alloys and other crystals with few anions or none in our tests, it missed measured formation enthalpies by 0.05 eV per atom and volumes by 1.5% on average."}, "notes": ["The hull is built from a list of measured and predicted phases of these elements, in the same method. Most of those were relaxed by a learned potential and then loosely by DFT, which in a few left the potential's cell as it was.", "In our tests the cohesive energies of 22 transition metals missed by 0.4 eV per atom on average, and a compound carries its elements' errors in proportion.", "The states at the Fermi level are averaged over about 0.1 eV.", "A label such as Y1 counts that element's sites, in the structure's order.", "The formation energy is relative to hcp Y (ferromagnetic in r²SCAN, unlike the real metal; the moments lower it by about 40 meV per atom) and diamond Ge."], "structure": {"cell": {"a": 4.051, "b": 31.938, "c": 3.961}, "sites": [["Y", "4i", 0, 0.4299, 0], ["Y", "4j", 0, 0.3126, 0.5], ["Ge", "2a", 0, 0, 0], ["Ge", "2c", 0.5, 0, 0.5], ["Ge", "4i", 0, 0.1478, 0], ["Ge", "4i", 0, 0.2271, 0], ["Ge", "4j", 0, 0.0995, 0.5]], "relaxed_in": "r²SCAN", "before_relaxation": {"source": "a calculated one from the Materials Cloud three-dimensional crystals database, as copied in the data set Massive Atomic Diversity", "space_group": "Cmmm", "cell": {"a": 4.072, "b": 30.815, "c": 3.938}, "sites": [["Y", "4i", 0, 0.429, 0], ["Y", "4j", 0, 0.313, 0.5], ["Ge", "2a", 0, 0, 0], ["Ge", "2c", 0.5, 0, 0.5], ["Ge", "4i", 0, 0.1465, 0], ["Ge", "4i", 0, 0.2274, 0], ["Ge", "4j", 0, 0.0938, 0.5]]}}, "values": {"formation_energy_eV_per_atom": -0.613, "energy_above_hull_meV_per_atom": 75, "cohesive_energy_eV_per_atom": 4.57, "band_gap_eV": 0.0, "states_at_fermi_level_per_eV_per_atom": 0.28, "unenhanced_sommerfeld_coefficient_mJ_per_K2_per_mol_of_atoms": 0.66, "density_g_per_cm3": 6.07, "volume_Å3_per_atom": 21.35, "magnetic_order": "none", "dimensions_of_bonding": 3, "is_polar": false, "nearest_neighbours_Å": {"Ge–Ge": 2.5, "Y–Ge": 2.98}, "neighbours": {"Y1": "10 Ge at 2.98 to 3.20 Å", "Y2": "12 Ge (8 at 3.10, 2 at 3.37 and 2 at 3.46 Å)", "Ge1 and Ge2": "4 Ge at 2.83 Å and 4 Y at 2.99 to 3.02 Å", "Ge3 and Ge4": "3 Ge at 2.50 to 2.53 Å and 6 Y at 3.10 to 3.37 Å", "Ge5": "2 Ge at 2.51 Å (104° apart) and 6 Y (4 at 2.98 and 2 at 3.46 Å)"}, "shortest_distances_of_other_pairs_Å": {"Y–Y": 3.96}, "lowest_mixture_of_other_formulas": [{"formula": "Y3Ge5", "space_group": "Fdd2", "share_of_atoms": 0.889, "formation_energy_eV_per_atom": -0.774, "structure_is_from": "the Materials Project"}, {"formula": "Ge", "share_of_atoms": 0.111}], "energy_above_that_mixture_meV_per_atom": 75}, "measured": ["Measured on Ge2Y (phase not stated): band gap 0 eV (a metal, no gap)."], "notes_on_the_results": {"notes": ["DFT reaches this structure both by itself and after a learned potential has taken the relaxation's first steps. No distortion of lower symmetry was looked for, except any that an order of spins or orbitals brings, so the crystal may be unstable against one.", "Another structure of this formula, one built by analogy with a form of TmGe₂, in space group Cmcm, lies 42 meV per atom below the crystal. That structure has a formation energy of −0.655 eV per atom and 21.5 Å³ per atom, and is listed with 6 atoms in its primitive cell. On its own mesh of k-points, that structure's gap is zero in r²SCAN.", "No lower state came from starting with parallel spins.", "Its electrons could fill whole bands, but these overlap the next by at least 1.86 eV."]}, "run_times": {"relaxation_and_ground_state": ["r²SCAN single point, 6 runs (12 atoms): from 20 s (140 k-points, light settings) to 98 s (140 k-points, spin-polarised, light settings) on 4 vCPUs (Intel Xeon), summing to 4.7 min.", "r²SCAN relaxation (12 atoms, 160 k-points, 7 steps): 58 s on 16 vCPUs (AMD EPYC).", "r²SCAN relaxation (12 atoms, 56 k-points, 6 steps): 96 s on 4 vCPUs (AMD EPYC).", "r²SCAN single point with band energies (12 atoms, 192 k-points, bands at 168 k-points): 29 s on 16 vCPUs (AMD EPYC).", "Together these used 48 vCPU-minutes."]}}